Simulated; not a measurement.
{"formula": "Rb2U2O7", "space_group": "P2_1/c", "property": "orbital make-up of the electronic states", "method": {"name": "r²SCAN, with Löwdin's projections of the states", "program": "our DFT code", "known_error": "In our tests on 61 crystals, our DFT code and VASP agreed within 0.05 eV on a centre and 1 point on a share nine times in ten, but another choice of orbitals often changes a share by 10 to 60% of itself, and typically moves a centre by 0.1 eV, or by 0.3 for an early metal's d and 0.7 for a metal's p."}, "notes": ["Our DFT code projects the states on free atoms' orbitals, made orthogonal by Löwdin's method, and our own script averages over energy, so counts and shares are approximate.", "A shell's centre is the mean energy of the middle 80% of its filled states, over all its element's atoms, and its marks are the means around their 10% and 90% points. Its count includes its share of the bonds, so a formally empty shell has one too.", "What a shell has below the lowest energy that is counted, as in the 2s bands of N, O and F, is left out, so its count can be short.", "Energies are from the valence-band top, and states are counted down to −12 eV, or −17 for Rb 4p. A shell may have gaps between its marks, so its centre is a mean and needn't be a level. Weight in a distant band can pull a mark far out, and the centre too.", "In reality the 5f states of U are much changed by spin–orbit coupling and by correlation, which are left out, so their figures are only a rough guide.", "The shares of the highest filled and the lowest empty state are means over any states that are degenerate with them. Those within 0.3 eV can differ, since a flatter band nearby can outweigh that state.", "The rest of the states lies in shells that aren't named, such as most elements' outer s, or in no orbital, as between the atoms. Most metals' empty p shells aren't projected on, so their neighbours' counts and shares take in part of that weight.", "The d shell of U is wide enough to take in part of the neighbours' states, so its weight in the filled states can be too high.", "These states are calculated without spin–orbit coupling, which would split Rb 4p.", "The remaining notes are on the crystal's structure and ground state.", "A real form can lie above another if it is made at high pressure or temperature. DFT can also misrank two forms, as r²SCAN puts rutile above anatase, and hcp Co above bcc.", "Where empty 5f levels set the gap, that in r²SCAN can be far narrower than a hybrid functional's, and we haven't tested it against measurement.", "With spin–orbit coupling a gap in r²SCAN is usually too narrow, so it needn't be nearer the real one than the gap without."], "structure": {"cell": {"a": 7.382, "b": 8.045, "c": 6.99, "beta": 108.72}, "sites": [["Rb", "4e", 0.4932, 0.1195, 0.2268], ["U", "4e", 0.0067, 0.6217, 0.7776], ["O", "2a", 0, 0, 0], ["O", "4e", 0.0153, 0.6387, 0.1092], ["O", "4e", 0.2587, 0.1371, 0.8087], ["O", "4e", 0.2729, 0.6193, 0.8665]], "relaxed_in": "r²SCAN", "starting_structure": "a measured one from the Crystallography Open Database"}, "values": {"filled_shells": {"Rb 4p": {"electrons_per_atom": 6.0, "centre_eV": -9.16, "lower_mark_eV": -9.4, "upper_mark_eV": -9.0}, "U 6d": {"electrons_per_atom": 1.7, "centre_eV": -3.32, "lower_mark_eV": -4.1, "upper_mark_eV": -2.3}, "U 5f": {"electrons_per_atom": 2.5, "centre_eV": -1.96, "lower_mark_eV": -3.1, "upper_mark_eV": -0.7}, "O 2p": {"electrons_per_atom": 4.5, "centre_eV": -2.35, "lower_mark_eV": -3.7, "upper_mark_eV": -0.7}}, "shares_within_0.3_eV_of_the_valence_band_top_percent": {"O 2p": 75, "U 5f": 15, "the rest": 9}, "shares_within_0.3_eV_of_the_conduction_band_bottom_percent": {"U 5f": 98, "O 2p": 2}, "shares_of_the_highest_filled_state_percent": {"O 2p": 72, "U 5f": 17, "the rest": 11}, "shares_of_the_lowest_empty_state_percent": {"U 5f": 97, "U 6d": 1, "the rest": 1}}, "ground_state": {"method": "r²SCAN", "program": "our DFT code", "energy_above_hull_meV_per_atom": 12, "magnetic_order": "none"}, "notes_on_the_results": {"notes": ["The highest energy at which Rb 4p holds most of the states is −8.93 eV, and the next band begins 4.40 eV above that.", "The remaining notes are on the crystal's structure and ground state.", "The crystal lies 12 meV per atom above another structure of this formula, one built by analogy with a form of Ba₂U₂O₇, in space group Imma."]}, "run_times": {"this_property": ["Our DFT code, r²SCAN single point with density of states (22 atoms, 48 k-points, 504-point k-mesh for the density of states): 61 s on 16 vCPUs (AMD EPYC)."]}}